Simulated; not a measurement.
{"formula": "Bi6TeO12", "space_group": "R-3", "property": "point defect", "of": {"defect": "N on O's site", "site": ["O", "18f", 0.0428, 0.172, 0.8845]}, "method": {"name": "r²SCAN+rVV10 supercell at one k-point, searched from several starting structures in PBEsol, corrected for its size, and set against HSE06's band edges", "program": "VASP 6.6.1, with our DFT code for the band edges and the permittivity, and pydefect 0.10.1 for the correction", "known_error": "Twenty-four acceptors' levels were 0.26 eV from measured ones on average, and mostly too deep; formation energies were 0.5 eV off for Schottky and Frenkel pairs, nearly all in halides, and a like calculation of neutral oxygen vacancies was 0.8 eV off."}, "notes": ["N₂ and O₂ are taken as no richer than at 1000 K and 1 bar, and all else is at 0 K.", "Only the nearest neighbours are listed, so longer bonds may be left out. In such a compound of Bi, HSE06's gap may be too wide as well as too narrow, and the levels' depths err with it. The edges' error also passes into the formation energies of charged states, and of those with a shallow or localised carrier.", "The remaining notes are on the crystal's structure and ground state.", "Without spin–orbit coupling, a wide gap in r²SCAN+rVV10 of an oxide of Bi is typically within about 10% of the measured edge of absorption.", "With spin–orbit coupling a gap in r²SCAN+rVV10 is usually too narrow, so it needn't be nearer the real one than the gap without."], "caution": "Some of these results are doubtful; see the notes after them.", "values": {"host_band_gap_eV": 3.52, "stable_charges": [1, 0, -1], "transition_levels": [{"charges": "+1/0", "above_valence_band_eV": 0.74, "below_conduction_band_eV": 2.79}, {"charges": "0/-1", "above_valence_band_eV": 1.2, "below_conduction_band_eV": 2.33}], "formation_energy_with_fermi_level_at_valence_band_top_eV": {"+1": 2.99, "0": 3.73, "-1": 4.92}, "formation_energy_with_fermi_level_in_mid_gap_eV": 3.16, "growth_for_these_energies": {"favours_the_defect": "most", "chemical_potentials_from_elements_at_0_K_eV": {"N": -1.03, "O": -1.74}, "in_equilibrium_with": ["the phases into which the crystal would decompose, in its place", "N₂ gas at 1000 K and 1 bar", "solid Bi₂O₃ from the Materials Project", "solid Bi₆Te₂O₁₅", "solid Bi₂O₂(TeO₃) from the Materials Project"]}, "unpaired_electrons": {"+1": 0, "0": 1, "-1": 0}, "capture_of_a_carrier": {"charge_before": 0, "captures": "electron", "zero_phonon_line_eV": 2.33, "relaxation_energy_eV": 0.77, "mean_phonon_energy_meV": 49, "huang_rhys_factor": 15.7, "classical_barrier_to_nonradiative_capture_eV": 0.8, "emission_peak_if_radiative_eV": 1.56, "emission_width_at_300_K_eV": 0.53}}, "structure": {"cell": {"a": 10.41, "c": 9.317}, "sites": [["Bi", "18f", 0.0465, 0.2393, 0.6558], ["Te", "3a", 0, 0, 0], ["O", "18f", 0.0428, 0.172, 0.8845], ["O", "18f", 0.039, 0.2019, 0.3902]], "relaxed_in": "r²SCAN+rVV10", "starting_structure": "a calculated one from the Open Quantum Materials Database"}, "ground_state": {"method": "r²SCAN+rVV10", "program": "our DFT code", "energy_above_hull_meV_per_atom": 17, "magnetic_order": "none"}, "notes_on_the_results": {"notes": ["Charges from +1 to −1 were calculated, in a supercell of 76 atoms whose images lie 10.4 Å apart. There, at one mean-value k-point, away from Γ, VASP relaxed ten defect structures with PBEsol, and then, with r²SCAN+rVV10, the best at each charge that the defect held. A relaxation stops, often at its first step in the second functional, once it is predicted to gain under 4 meV more in the first or 8 meV in the second, and that gain is counted. One that runs out of steps may have up to 50 meV left. The size correction (after Kumagai and Oba) uses a static permittivity of 21 to 40 by axis. Of two sites it is on the one that is lowest at a charge of −1, by 0.08 eV in PBEsol. Its other charges were started only there, and on another site its levels may differ.", "Aligned by the mean electrostatic potential, HSE06's valence-band top lies 0.46 eV below r²SCAN+rVV10's, and its conduction-band bottom 0.27 eV above r²SCAN+rVV10's, whose gap is 2.79 eV with the supercell's settings. These values leave out spin–orbit coupling, which narrows the ground state's gap by 0.23 eV. Unless it is said below, a deep level stays put while those edges move, so its depth changes by that edge's shift.", "At a charge of −1, it has 1 Te at 1.99 Å and 2 Bi at 2.21 to 2.51 Å, where O had 1 Te at 1.94 Å and 1 Bi at 2.24 Å. At a charge of 0, with one unpaired electron and 63% of the atoms' spin on one N, it has 1 Te at 2.06 Å and 1 Bi at 2.34 Å, where O had 1 Te at 1.94 Å and 1 Bi at 2.24 Å. At a charge of +1, it has 1 Te at 2.10 Å and 2 Bi at 2.30 to 2.39 Å, where O had 1 Te at 1.94 Å and 1 Bi at 2.24 Å, and lies 0.5 Å off the site.", "These energies put the crystal 17 meV per atom above its competing phases of other formulas, which is within the functional's error, so it is taken as level with them, which narrows the chemical potentials' range or fixes them.", "At a charge of 0 the defect can capture an electron from the conduction-band bottom, which frees 2.33 eV. The atoms then move, by 2.9 amu^½ Å in mass-weighted distance, and give 0.77 eV to phonons, so the emission peaks at 1.56 eV. Of that relaxation, 0.26 eV is the correction for the cell's size, mostly for the ions' polarisation beyond it. The motion and its forces are only those within the cell. By the forces that set off that motion, the phonons' mean energy is 49 meV, and so the Huang–Rhys factor is 16. That makes the band 0.45 eV wide at half its height in the cold, and 0.53 eV at 300 K. The two states' parabolas cross 0.80 eV up, which is the classical barrier to capture without light. Any error in HSE06's gap passes into these energies. Stiff modes rule the phonons' mean energy, so the Huang–Rhys factor is a lower bound. The electron is taken from its band's edge, though by this method it first traps itself in this crystal, by 0.57 eV, which would lower the zero-phonon line by as much. In our tests in GaN, this method's emission peaks were 0.15 to 0.9 eV too low."]}, "run_times": {"this_property": ["Our DFT code, r²SCAN single point (19 atoms, 54 k-points): 9 s on 4 vCPUs (AMD EPYC).", "Our DFT code, r²SCAN single point (19 atoms, 144 k-points): 9 s on 16 vCPUs (AMD EPYC).", "Our DFT code, r²SCAN single point with band energies, 3 runs (19 atoms, 54 k-points): from 9 s (bands at 48 k-points) to 12 s (bands at 68 k-points) on 16 vCPUs (AMD EPYC), summing to 30 s.", "Our DFT code, r²SCAN single point with band energies (19 atoms, 80 k-points, bands at 4 k-points): 12 s on 4 vCPUs (AMD EPYC).", "Our DFT code, HSE06 single point with band energies (19 atoms, 54 k-points, bands at 3 k-points): 1.8 min on 16 vCPUs (AMD EPYC).", "Our DFT code, r²SCAN DFPT Γ-point phonons, permittivity and Born charges with their ground state (19 atoms, 54 k-points, further k-points of its own for the field's response): 49 s on 16 vCPUs (AMD EPYC).", "pydefect, finite-size charge corrections, 11 runs: 2 to 3 s each on 4 vCPUs, summing to 29 s.", "Its runs, timed or not, include those on the perfect crystal, and any on an element, but not those behind its hull of competing phases."]}}